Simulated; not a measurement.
{"formula": "Na2LiPdF6", "space_group": "P2_1/c", "property": "Bader charges", "method": {"name": "r²SCAN, with Bader's analysis of the density", "program": "our DFT code", "known_error": "In our tests on over 100 crystals, our DFT code's and VASP's mean charges of an element differed by 0.01 e in the median, and by about 0.3 e at most, in perchlorates, where our DFT code's match a calculation with all the electrons."}, "notes": ["Sites are numbered by element in the order of the structure's list, and are given only where an element's atoms differ by 0.05 e or more.", "A Bader charge is not an oxidation state: in a salt it's usually smaller, and in an alloy it also counts how the atoms share the space.", "Our own script averages the atoms' charges, and gives any maximum of the density on a bond between two like atoms of a non-metal or metalloid to those atoms.", "The remaining notes are on the crystal's structure and ground state.", "r²SCAN can choose the wrong magnetic order, or give one to a crystal that really has none."], "caution": "The crystal's structure or ground state is in some doubt; see the notes after the results.", "values": {"mean_charges_e": {"Na": 0.91, "Li": 0.92, "Pd": 1.58, "F": -0.72}, "charges_of_unlike_sites_e": {"F1": -0.78, "F2": -0.7, "F3": -0.69}, "mean_basin_volumes_Å3": {"Na": 8.1, "Li": 3.0, "Pd": 12.1, "F": 14.1}}, "structure": {"cell": {"a": 5.436, "b": 5.555, "c": 9.186, "beta": 123.54}, "sites": [["Na", "4e", 0.2145, 0.0612, 0.7388], ["Li", "2a", 0, 0, 0], ["Pd", "2d", 0.5, 0, 0.5], ["F", "4e", 0.1243, 0.2159, 0.4419], ["F", "4e", 0.253, 0.7103, 0.4395], ["F", "4e", 0.3696, 0.0446, 0.2554]], "relaxed_in": "r²SCAN", "starting_structure": "a calculated one from the Alexandria database"}, "ground_state": {"method": "r²SCAN", "program": "our DFT code", "energy_above_hull_meV_per_atom": 18, "magnetic_order": "ferromagnetic", "kind_of_order_is_decided_in_this_method": false}, "notes_on_the_results": {"notes": ["The remaining notes are on the crystal's structure and ground state.", "The magnetic order is undecided, since the lowest states are too close to rank with confidence.", "The gap depends on the order: in r²SCAN and on the same k-points, another state, with opposed spins and no net moment, has a gap that is 0.10 eV wider.", "Without a U, the gap in r²SCAN of a compound with moments on an open d shell can be several times too narrow."]}, "run_times": {"this_property": ["Our DFT code, r²SCAN single point with Bader charges (20 atoms, 168 k-points, spin-polarised): 43 s on 16 vCPUs (Intel Xeon)."]}}